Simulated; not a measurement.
{"series": "Responses to fields and strains: Hf0.5Zr0.5O2 with 4 X on cation sites, 2 Ce on cation sites and 2 anion vacancies, in a cell of 32 formula units, stress-free", "what_changes": "the element X", "about": "These values are gathered from the members' own records, and the series may have further members that aren't given here. A pair of members is compared in the methods that have both. The methods disagree on it if two put it in opposite orders, each by more than any stated margin, and it's otherwise too close to tell if one is within that margin. Signs are counted likewise. A percentage is null where the mean size is within the margin. Agreement between methods doesn't show that they're right.", "quantities": [{"quantity": "the polar phase's mean static permittivity", "methods_and_checks": ["DFT, for one domain at 0 K, from structures that the learned potential PET-MAD proposed. Each functional has its own relaxations. Against measurements, the static permittivity of stress-free cells in r²SCAN+rVV10 had errors of −31 to +145% (8 values) in HfO2 and its alloys and −11 to +27% (6 values) in ZrO2 and its alloys."], "members": [{"member": "Al", "note": "In r²SCAN and HSE06 the polar cell lies 25 to 30% of the way from the pure phase to the tetragonal phase, so its piezoelectric constants can be far from an undistorted one's.", "r²SCAN+rVV10": 26.7, "r²SCAN": 28.3, "PBEsol": 28.3, "LDA": 27.0, "HSE06": 28.3}, {"member": "Y", "note": "In every method the polar cell lies 37 to 39% of the way from the pure phase to the tetragonal phase, so its piezoelectric constants can be far from an undistorted one's. Of two searches for the stress-free polar phase, before any neutral vacancy was added, the less distorted cell was kept, which lay 38% of the way to another phase or variant. The other, at 43%, was 11 meV per formula unit lower in r²SCAN+rVV10.", "r²SCAN+rVV10": 28.1, "r²SCAN": 29.0, "PBEsol": 30.7, "HSE06": 27.7}, {"member": "La", "note": "In every method the polar cell lies 36 to 40% of the way from the pure phase to the tetragonal phase, so its piezoelectric constants can be far from an undistorted one's.", "r²SCAN+rVV10": 26.5, "r²SCAN": 27.7, "PBEsol": 28.1, "LDA": 25.9, "HSE06": 27.2}, {"member": "Gd", "note": "In every method the polar cell lies 42 to 43% of the way from the pure phase to the tetragonal phase, so its piezoelectric constants can be far from an undistorted one's. Of two searches for the stress-free polar phase, before any neutral vacancy was added, the less distorted cell was kept, which lay 42% of the way to another phase or variant. The other, at 43%, was 12 meV per formula unit lower in r²SCAN+rVV10. The polar phase's ions don't respond linearly to fields of ±1 MV/cm in r²SCAN+rVV10, so its linear values may hold only for much smaller ones.", "r²SCAN+rVV10": 38.1, "r²SCAN": 35.1, "HSE06": 32.4}], "agreement": {"margin": 0.3, "all methods": {"on_each_member's_sign": {"agree": 4, "disagree": 0}, "on_each_pair's_order": {"agree": 4, "disagree": 1, "too_close_to_tell": 1}}, "r²SCAN against r²SCAN+rVV10": {"on_each_member's_sign": {"agree": 4, "disagree": 0}, "on_each_pair's_order": {"agree": 5, "disagree": 0, "too_close_to_tell": 1}, "mean_difference": 0.175, "mean_absolute_difference_as_percent_of_the_mean_size": 5.6, "mean_absolute_difference_in_changes_between_members_as_percent_of_their_mean_size": 39.0}, "HSE06 against r²SCAN+rVV10": {"on_each_member's_sign": {"agree": 4, "disagree": 0}, "on_each_pair's_order": {"agree": 4, "disagree": 1, "too_close_to_tell": 1}, "mean_difference": -0.95, "mean_absolute_difference_as_percent_of_the_mean_size": 7.0, "mean_absolute_difference_in_changes_between_members_as_percent_of_their_mean_size": 63.5}, "PBEsol against r²SCAN+rVV10": {"on_each_member's_sign": {"agree": 3, "disagree": 0}, "on_each_pair's_order": {"agree": 2, "disagree": 0, "too_close_to_tell": 1}, "mean_difference": 1.93, "mean_absolute_difference_as_percent_of_the_mean_size": 7.1, "mean_absolute_difference_in_changes_between_members_as_percent_of_their_mean_size": 62.5}, "LDA against r²SCAN+rVV10": {"on_each_member's_sign": {"agree": 2, "disagree": 0}, "on_each_pair's_order": {"agree": 0, "disagree": 0, "too_close_to_tell": 1}, "mean_difference": -0.15, "mean_absolute_difference_as_percent_of_the_mean_size": 1.7, "mean_absolute_difference_in_changes_between_members_as_percent_of_their_mean_size": null}}}, {"quantity": "the polar phase's e33, in C/m²", "methods_and_checks": ["DFT, for one domain at 0 K, from structures that the learned potential PET-MAD proposed. Each functional has its own relaxations. Signs are for an axis along the polarisation, as counted from the fluorite structure. This quantity wasn't checked against measurements in HfO2 or ZrO2."], "members": [{"member": "Al", "note": "In r²SCAN and HSE06 the polar cell lies 25 to 30% of the way from the pure phase to the tetragonal phase, so its piezoelectric constants can be far from an undistorted one's.", "r²SCAN": -1.97, "PBEsol": -2.09, "LDA": -2.16, "HSE06": -2.5}, {"member": "Y", "note": "In every method the polar cell lies 37 to 39% of the way from the pure phase to the tetragonal phase, so its piezoelectric constants can be far from an undistorted one's. Of two searches for the stress-free polar phase, before any neutral vacancy was added, the less distorted cell was kept, which lay 38% of the way to another phase or variant. The other, at 43%, was 11 meV per formula unit lower in r²SCAN+rVV10.", "r²SCAN": -0.36, "PBEsol": -0.37, "HSE06": -0.22}, {"member": "La", "note": "In every method the polar cell lies 36 to 40% of the way from the pure phase to the tetragonal phase, so its piezoelectric constants can be far from an undistorted one's.", "r²SCAN": -0.69, "PBEsol": -0.65, "LDA": -0.65, "HSE06": -0.87}, {"member": "Gd", "note": "In every method the polar cell lies 42 to 43% of the way from the pure phase to the tetragonal phase, so its piezoelectric constants can be far from an undistorted one's. Of two searches for the stress-free polar phase, before any neutral vacancy was added, the less distorted cell was kept, which lay 42% of the way to another phase or variant. The other, at 43%, was 12 meV per formula unit lower in r²SCAN+rVV10. The polar phase's ions don't respond linearly to fields of ±1 MV/cm in r²SCAN+rVV10, so its linear values may hold only for much smaller ones.", "r²SCAN": -0.76, "HSE06": -0.41}]}, {"quantity": "the polar phase's d33 with its plane clamped, in pm/V", "methods_and_checks": ["DFT, for one domain at 0 K, from structures that the learned potential PET-MAD proposed. Each functional has its own relaxations. Signs are for an axis along the polarisation, as counted from the fluorite structure. This quantity wasn't checked against measurements in HfO2 or ZrO2."], "members": [{"member": "Al", "note": "In r²SCAN and HSE06 the polar cell lies 25 to 30% of the way from the pure phase to the tetragonal phase, so its piezoelectric constants can be far from an undistorted one's. The polar phase's softest strain has a modulus of 50 GPa in r²SCAN+rVV10, 40 GPa in r²SCAN, 44 GPa in PBEsol, 56 GPa in LDA and 31 GPa in HSE06, so the constants d that involve it are uncertain.", "r²SCAN": -6.02, "PBEsol": -6.31, "HSE06": -8.75}, {"member": "Y", "note": "In every method the polar cell lies 37 to 39% of the way from the pure phase to the tetragonal phase, so its piezoelectric constants can be far from an undistorted one's. Of two searches for the stress-free polar phase, before any neutral vacancy was added, the less distorted cell was kept, which lay 38% of the way to another phase or variant. The other, at 43%, was 11 meV per formula unit lower in r²SCAN+rVV10.", "r²SCAN": -0.82, "PBEsol": -0.88, "HSE06": -0.44}, {"member": "La", "note": "In every method the polar cell lies 36 to 40% of the way from the pure phase to the tetragonal phase, so its piezoelectric constants can be far from an undistorted one's.", "r²SCAN": -1.9, "PBEsol": -1.8, "LDA": -1.73, "HSE06": -2.33}, {"member": "Gd", "note": "In every method the polar cell lies 42 to 43% of the way from the pure phase to the tetragonal phase, so its piezoelectric constants can be far from an undistorted one's. Of two searches for the stress-free polar phase, before any neutral vacancy was added, the less distorted cell was kept, which lay 42% of the way to another phase or variant. The other, at 43%, was 12 meV per formula unit lower in r²SCAN+rVV10. The polar phase's ions don't respond linearly to fields of ±1 MV/cm in r²SCAN+rVV10, so its linear values may hold only for much smaller ones.", "r²SCAN": -1.75, "HSE06": -0.78}]}, {"quantity": "the tetragonal phase's mean static permittivity", "methods_and_checks": ["DFT, for one domain at 0 K, from structures that the learned potential PET-MAD proposed. Each functional has its own relaxations. Against measurements, the static permittivity of stress-free cells in r²SCAN+rVV10 had errors of −31 to +145% (8 values) in HfO2 and its alloys and −11 to +27% (6 values) in ZrO2 and its alloys."], "members": [{"member": "Al", "note": "In every method the tetragonal cell has distorted with the cell's own period, and only 36 to 56% of the Hf and Zr that could have eight bonds keep them. That can halve its permittivity.", "r²SCAN+rVV10": 26.4, "r²SCAN": 26.9, "PBEsol": 28.5, "LDA": 27.7, "HSE06": 26.0}, {"member": "Y", "note": "In r²SCAN+rVV10 it's nearer to the cubic phase than to the tetragonal one. In every method the tetragonal cell has distorted with the cell's own period, and only 46 to 56% of the Hf and Zr that could have eight bonds keep them. That can halve its permittivity.", "r²SCAN+rVV10": 27.2, "r²SCAN": 28.7, "PBEsol": 29.2, "LDA": 27.4, "HSE06": 27.3}, {"member": "La", "note": "In every method the tetragonal cell has distorted with the cell's own period, and only 26 to 46% of the Hf and Zr that could have eight bonds keep them. That can halve its permittivity.", "r²SCAN+rVV10": 31.6, "r²SCAN": 32.1, "PBEsol": 33.7, "LDA": 29.1, "HSE06": 30.4}, {"member": "Gd", "note": "In r²SCAN+rVV10 it's nearer to the cubic phase than to the tetragonal one. In every method the tetragonal cell has distorted with the cell's own period, and only 46 to 51% of the Hf and Zr that could have eight bonds keep them. That can halve its permittivity.", "r²SCAN+rVV10": 27.7, "r²SCAN": 29.4, "PBEsol": 29.6, "LDA": 27.1, "HSE06": 28.1}], "agreement": {"margin": 0.3, "all methods": {"on_each_member's_sign": {"agree": 4, "disagree": 0}, "on_each_pair's_order": {"agree": 3, "disagree": 1, "too_close_to_tell": 2}}, "r²SCAN against r²SCAN+rVV10": {"on_each_member's_sign": {"agree": 4, "disagree": 0}, "on_each_pair's_order": {"agree": 6, "disagree": 0}, "mean_difference": 1.05, "mean_absolute_difference_as_percent_of_the_mean_size": 3.7, "mean_absolute_difference_in_changes_between_members_as_percent_of_their_mean_size": 28.6}, "PBEsol against r²SCAN+rVV10": {"on_each_member's_sign": {"agree": 4, "disagree": 0}, "on_each_pair's_order": {"agree": 6, "disagree": 0}, "mean_difference": 2.03, "mean_absolute_difference_as_percent_of_the_mean_size": 7.2, "mean_absolute_difference_in_changes_between_members_as_percent_of_their_mean_size": 4.3}, "LDA against r²SCAN+rVV10": {"on_each_member's_sign": {"agree": 4, "disagree": 0}, "on_each_pair's_order": {"agree": 3, "disagree": 1, "too_close_to_tell": 2}, "mean_difference": -0.4, "mean_absolute_difference_as_percent_of_the_mean_size": 4.1, "mean_absolute_difference_in_changes_between_members_as_percent_of_their_mean_size": 75.8}, "HSE06 against r²SCAN+rVV10": {"on_each_member's_sign": {"agree": 4, "disagree": 0}, "on_each_pair's_order": {"agree": 6, "disagree": 0}, "mean_difference": -0.275, "mean_absolute_difference_as_percent_of_the_mean_size": 1.9, "mean_absolute_difference_in_changes_between_members_as_percent_of_their_mean_size": 32.9}}}, {"quantity": "the monoclinic phase's mean static permittivity", "methods_and_checks": ["DFT, for one domain at 0 K, from structures that the learned potential PET-MAD proposed. Each functional has its own relaxations. Against measurements, the static permittivity of stress-free cells in r²SCAN+rVV10 had errors of −31 to +145% (8 values) in HfO2 and its alloys and −11 to +27% (6 values) in ZrO2 and its alloys."], "members": [{"member": "Al", "r²SCAN+rVV10": 19.3, "r²SCAN": 19.6, "PBEsol": 20.4, "LDA": 19.5, "HSE06": 19.0}, {"member": "Y", "note": "In every method the monoclinic cell lies 25 to 34% of the way from the pure phase to the tetragonal phase, so its permittivity can be far from an undistorted one's.", "r²SCAN+rVV10": 19.4, "r²SCAN": 19.4, "PBEsol": 19.9, "HSE06": 18.6}, {"member": "La", "r²SCAN+rVV10": 20.7, "r²SCAN": 21.3, "PBEsol": 21.6, "LDA": 20.3, "HSE06": 20.6}, {"member": "Gd", "r²SCAN+rVV10": 19.4, "r²SCAN": 19.9, "PBEsol": 20.3, "LDA": 19.2, "HSE06": 19.2}], "agreement": {"margin": 0.2, "all methods": {"on_each_member's_sign": {"agree": 4, "disagree": 0}, "on_each_pair's_order": {"agree": 3, "disagree": 1, "too_close_to_tell": 2}}, "r²SCAN against r²SCAN+rVV10": {"on_each_member's_sign": {"agree": 4, "disagree": 0}, "on_each_pair's_order": {"agree": 3, "disagree": 0, "too_close_to_tell": 3}, "mean_difference": 0.35, "mean_absolute_difference_as_percent_of_the_mean_size": 1.8, "mean_absolute_difference_in_changes_between_members_as_percent_of_their_mean_size": 47.6}, "PBEsol against r²SCAN+rVV10": {"on_each_member's_sign": {"agree": 4, "disagree": 0}, "on_each_pair's_order": {"agree": 3, "disagree": 0, "too_close_to_tell": 3}, "mean_difference": 0.85, "mean_absolute_difference_as_percent_of_the_mean_size": 4.3, "mean_absolute_difference_in_changes_between_members_as_percent_of_their_mean_size": 42.9}, "HSE06 against r²SCAN+rVV10": {"on_each_member's_sign": {"agree": 4, "disagree": 0}, "on_each_pair's_order": {"agree": 3, "disagree": 0, "too_close_to_tell": 3}, "mean_difference": -0.35, "mean_absolute_difference_as_percent_of_the_mean_size": 1.8, "mean_absolute_difference_in_changes_between_members_as_percent_of_their_mean_size": 52.4}, "LDA against r²SCAN+rVV10": {"on_each_member's_sign": {"agree": 3, "disagree": 0}, "on_each_pair's_order": {"agree": 2, "disagree": 0, "too_close_to_tell": 1}, "mean_difference": -0.133, "mean_absolute_difference_as_percent_of_the_mean_size": 1.3, "mean_absolute_difference_in_changes_between_members_as_percent_of_their_mean_size": 42.9}}}]}